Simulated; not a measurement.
{"formula": "AgSnSe2", "space_group": "P4/mmm", "property": "Bader charges", "method": {"name": "r²SCAN, with Bader's analysis of the density", "program": "our DFT code", "known_error": "In our tests on over 100 crystals, our DFT code's and VASP's mean charges of an element differed by 0.01 e in the median, and by about 0.3 e at most, in perchlorates, where our DFT code's match a calculation with all the electrons."}, "notes": ["Sites are numbered by element in the order of the structure's list, and are given only where an element's atoms differ by 0.05 e or more.", "A Bader charge is not an oxidation state: in a salt it's usually smaller, and in an alloy it also counts how the atoms share the space.", "Our own script averages the atoms' charges, and gives any maximum of the density on a bond between two like atoms of a non-metal or metalloid to those atoms.", "Electrons between the atoms, as in an electride, count as an atom's unless the density has a maximum there.", "The values leave out spin–orbit coupling."], "structure": {"cell": {"a": 4.071, "c": 5.632}, "sites": [["Ag", "1a", 0, 0, 0], ["Sn", "1d", 0.5, 0.5, 0.5], ["Se", "1b", 0, 0, 0.5], ["Se", "1c", 0.5, 0.5, 0]], "relaxed_in": "r²SCAN", "starting_structure": "a calculated one from the Open Quantum Materials Database"}, "values": {"mean_charges_e": {"Ag": 0.41, "Sn": 1.06, "Se": -0.74}, "charges_of_unlike_sites_e": {"Se1": -0.78, "Se2": -0.69}, "mean_basin_volumes_Å3": {"Ag": 19.4, "Sn": 20.4, "Se": 26.8}}, "ground_state": {"method": "r²SCAN", "program": "our DFT code", "energy_above_hull_meV_per_atom": 68, "magnetic_order": "none"}, "notes_on_the_results": {"notes": ["The remaining notes are on the crystal's structure and ground state.", "The crystal lies 68 meV per atom above another structure of this formula, one from the Materials Project in space group R-3m."]}, "run_times": {"this_property": ["Our DFT code, r²SCAN single point with Bader charges (4 atoms, 2,268 k-points): 26 s on 4 vCPUs (Intel Xeon)."]}}